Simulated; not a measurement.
{"material": "amorphous SiO₂/largely crystalline HfO₂ with an oxide layer of 75% Li and 25% V", "family": "dipole layers between amorphous silica and largely crystalline hafnia", "design": {"dopant": "V", "codopant": "Li", "share": 75}, "added_cations_1e14_per_cm2": {"Li": 5.44, "V": 1.81}, "method": "Learned potentials made this structure. NEP89 quenched the two films, and PET-MAD relaxed them, and then, with every mass set to 25 u, melted the middle of the stack at 5000 K, held it at 3200 K for 4.5 ps, cooled it to 1400 K in 9 ps and then to 100 K, and relaxed it. r²SCAN at 500 eV (PAW, Γ point, dipole correction) then relaxed it for up to 12 steps, towards 0.12 eV/Å. Atoms tagged 0 stayed where the potentials put them, and those tagged 2 moved as one body. The undoped stacks' and crystalline oxides' values were calculated beforehand in the DFT code, with the same PAW files. A threshold shift is the vacuum step of a blank, which is the same stack with a layer of HfO₂, less this stack's.", "check_against_measurements": "This method missed its check: for six elements, differences between mean shifts were 0.32 V off, where 0.25 was allowed and predicting no change gives 0.44. That supports a large change's direction, and not its size. The other quantities are unchecked. No measured shift was compared for Li. No measured shift was compared for V.", "limits": "There is no silicon channel, gate metal or fixed charge, and the layer was put at the interface by hand. The potentials have no explicit long-range electrostatics. PET-MAD's energies favour large dipoles more than r²SCAN's do, so it probably exaggerates differences between layers. The slab's free faces can set its gap. The melt's height is fixed by an assumed volume for each oxide, which the added thickness mostly repeats.", "note": "This is one small glass. Its step scatters from glass to glass by 0.6 to 1.2 V, depending on the layer, so only the mean of many is a prediction. A state's shares are as the DFT code divides it among the atoms, and another division would give other shares.", "zero_of_the_shifts": "The blank only adds HfO₂ to HfO₂, which should shift nothing, yet its vacuum step lies 0.26 ± 0.05 V from that of the stack with no layer, for an unknown cause. So the zero of these shifts is unsure by about that much, and those from the blank were mostly more negative than the measured ones.", "threshold_shift_of_all_cells_V": {"mean": -0.813, "standard_error": 0.087, "cells": 126, "mean_from_the_stack_with_no_layer": -0.547}, "r2SCAN": {"vacuum_step_hafnia_less_silica_eV": -1.222, "slab_gap_eV": 1.7, "highest_filled_state_shares": {"O": 0.94, "Si": 0.04, "Hf": 0.0, "Li": 0.02, "V": 0.0}, "lowest_empty_state_shares": {"O": 0.28, "Si": 0.01, "Hf": 0.02, "Li": 0.0, "V": 0.68}, "threshold_shift_V": -0.173, "largest_force_left_eV_per_angstrom": 0.078, "dopants": {"Li": {"effective_coordination_number": 2.83, "oxygen_bond_angstrom": 1.928, "share_of_its_oxygens_on_Si": 0.5, "share_of_its_oxygens_on_Hf": 0.62}, "V": {"effective_coordination_number": 3.84, "oxygen_bond_angstrom": 1.706, "share_of_its_oxygens_on_Si": 0.25, "share_of_its_oxygens_on_Hf": 0.62}}, "Si_O_Si_bridges": 43, "oxygens_on_one_Si": 11, "O_O_bonds": 0}, "structure_from_the_learned_potentials": {"cell_angstrom": [10.5, 10.5, 28.0], "elements": "O O Si O Si O O O O O Si Si O O O O O O O Si O O Si O O O O O Si O O O O Si O Si O Si O O Si O O O Si O O O Si O Si Si Si Si Si O O O O O O O O O Si Si Si Si O Si O Si O O O Hf O O O O O O O Hf Hf O O O O O Hf Hf O O O O O O Hf Hf O O Hf O Hf O O Hf Hf O Hf Hf O O Hf O Hf O O Hf O O O O O O Hf O Hf O O Hf O O O Hf O Hf Hf O O Hf Hf O Li O Li O O Li O Li V Li O O V O O Li", "tags": "1110110010000111110001001100101010111010100110110100000000110000011111112122121211122221112122111121111112211221122212222121222211221112112221121111111111111111", "positions_angstrom": [[2.071, 3.77, 11.939], [10.336, 4.192, 9.454], [2.425, 0.477, 9.418], [2.556, 7.418, 8.706], [3.138, 2.914, 11.031], [5.86, 4.717, 14.613], [2.048, 0.667, 7.878], [3.734, 3.728, 5.945], [1.606, 9.629, 9.833], [0.396, 8.59, 7.661], [4.088, 7.032, 8.355], [5.14, 9.681, 6.826], [4.251, 5.845, 7.268], [4.11, 1.91, 11.823], [5.259, 10.199, 12.013], [7.562, 3.873, 12.559], [0.141, 7.478, 10.015], [0.623, 5.925, 12.017], [7.866, 5.01, 7.556], [4.957, 4.532, 6.629], [5.914, 10.472, 8.028], [8.235, 0.001, 9.232], [1.022, 4.642, 8.519], [4.654, 8.32, 7.565], [8.342, 9.312, 14.657], [6.541, 8.812, 10.26], [7.579, 8.41, 7.857], [7.849, 2.363, 8.295], [7.339, 4.23, 14.174], [9.134, 9.117, 5.784], [8.357, 5.509, 14.334], [1.551, 3.405, 7.607], [7.169, 4.285, 9.938], [1.189, 8.236, 9.009], [3.248, 4.692, 16.579], [9.992, 6.944, 11.405], [6.348, 8.242, 13.124], [7.139, 3.821, 8.375], [4.226, 4.008, 10.474], [9.204, 5.132, 5.413], [1.92, 5.304, 11.293], [6.347, 9.361, 5.751], [3.873, 10.435, 6.153], [2.093, 5.186, 9.678], [6.514, 9.191, 11.844], [7.524, 7.031, 5.67], [5.976, 5.671, 11.756], [2.111, 1.946, 10.148], [2.306, 0.413, 6.295], [3.992, 0.291, 9.782], [7.704, 5.474, 6.007], [7.001, 9.549, 8.851], [0.225, 5.644, 5.8], [2.143, 3.384, 6.065], [7.676, 8.526, 6.231], [5.615, 3.677, 7.846], [6.231, 4.824, 5.601], [2.024, 1.841, 5.562], [4.859, 6.557, 9.67], [8.946, 1.969, 10.815], [0.423, 7.21, 5.344], [0.58, 5.734, 7.394], [1.295, 9.807, 5.629], [1.266, 4.502, 5.236], [0.193, 8.676, 6.069], [4.605, 5.557, 10.907], [7.415, 4.994, 11.342], [7.92, 1.52, 9.716], [8.577, 6.141, 11.319], [4.69, 4.183, 15.836], [6.365, 1.462, 10.374], [4.989, 0.866, 10.942], [9.25, 6.841, 20.929], [6.338, 7.689, 15.882], [7.501, 9.594, 22.703], [5.753, 8.305, 22.323], [3.958, 0.29, 19.084], [2.255, 4.321, 20.74], [6.159, 1.059, 14.682], [4.005, 1.911, 22.762], [5.641, 5.143, 16.995], [8.003, 3.031, 15.03], [4.101, 5.52, 19.155], [9.257, 3.062, 22.328], [0.502, 0.477, 21.229], [5.759, 4.313, 20.743], [0.506, 1.911, 22.756], [2.337, 1.161, 14.104], [0.5, 0.355, 19.07], [9.104, 0.791, 16.829], [9.251, 8.306, 22.322], [9.166, 9.971, 18.457], [3.998, 9.595, 22.697], [7.502, 7.153, 22.75], [3.894, 3.241, 14.664], [9.871, 8.184, 12.472], [3.612, 2.976, 18.765], [3.294, 6.073, 11.75], [7.502, 5.722, 21.223], [4.135, 1.342, 15.264], [7.499, 0.453, 19.157], [5.3, 2.749, 16.642], [6.352, 6.994, 17.756], [9.341, 4.846, 16.994], [2.282, 1.422, 18.589], [4.0, 7.155, 22.749], [4.003, 4.35, 22.695], [2.476, 4.629, 18.434], [6.087, 9.427, 14.93], [0.498, 9.596, 22.694], [4.001, 5.724, 21.223], [5.781, 3.973, 18.628], [7.5, 8.542, 18.394], [7.507, 1.909, 22.764], [4.003, 0.477, 21.235], [0.504, 4.352, 22.691], [10.052, 4.932, 15.249], [5.756, 9.564, 20.745], [2.253, 6.844, 20.925], [5.757, 3.059, 22.33], [2.255, 1.591, 20.941], [10.044, 0.555, 13.592], [5.752, 6.838, 20.933], [0.988, 9.504, 15.348], [2.25, 9.567, 20.739], [9.255, 4.316, 20.74], [2.256, 3.063, 22.325], [5.756, 1.588, 20.948], [0.769, 1.151, 15.246], [0.5, 3.166, 14.948], [9.253, 1.592, 20.944], [7.504, 0.474, 21.236], [0.888, 2.997, 18.346], [9.974, 8.449, 17.397], [7.554, 3.005, 18.134], [2.252, 8.307, 22.319], [2.084, 7.932, 17.403], [5.785, 9.831, 18.671], [0.502, 5.726, 21.218], [7.507, 4.35, 22.698], [9.247, 9.567, 20.743], [7.315, 1.74, 16.465], [9.65, 3.973, 18.674], [0.503, 7.156, 22.745], [2.526, 9.655, 14.146], [0.544, 5.416, 19.087], [8.343, 1.99, 12.508], [0.587, 6.594, 15.458], [2.418, 1.186, 16.632], [2.958, 8.355, 19.05], [7.196, 5.528, 19.052], [0.014, 2.661, 10.289], [9.157, 9.63, 13.275], [2.218, 3.193, 13.875], [7.897, 10.086, 12.145], [6.147, 0.021, 16.831], [0.808, 8.094, 16.399], [4.179, 9.797, 14.89], [4.862, 8.105, 18.362], [6.622, 6.689, 14.281]]}, "structure_after_r2SCAN": {"cell_angstrom": [10.5, 10.5, 28.0], "elements": "O O Si O Si O O O O O Si Si O O O O O O O Si O O Si O O O O O Si O O O O Si O Si O Si O O Si O O O Si O O O Si O Si Si Si Si Si O O O O O O O O O Si Si Si Si O Si O Si O O O Hf O O O O O O O Hf Hf O O O O O Hf Hf O O O O O O Hf Hf O O Hf O Hf O O Hf Hf O Hf Hf O O Hf O Hf O O Hf O O O O O O Hf O Hf O O Hf O O O Hf O Hf Hf O O Hf Hf O Li O Li O O Li O Li V Li O O V O O Li", "tags": "1110110010000111110001001100101010111010100110110100000000110000011111112122121211122221112122111121111112211221122212222121222211221112112221121111111111111111", "positions_angstrom": [[2.137, 3.731, 11.928], [10.341, 4.199, 9.458], [2.436, 0.456, 9.415], [2.556, 7.418, 8.706], [3.192, 2.889, 10.996], [6.047, 4.558, 14.511], [2.048, 0.667, 7.878], [3.734, 3.728, 5.945], [1.596, 9.624, 9.836], [0.396, 8.59, 7.661], [4.088, 7.032, 8.355], [5.14, 9.681, 6.826], [4.251, 5.845, 7.268], [4.161, 1.888, 11.789], [5.301, 10.152, 11.995], [7.669, 3.815, 12.465], [0.168, 7.426, 9.985], [0.641, 5.843, 11.996], [7.866, 5.01, 7.556], [4.957, 4.532, 6.629], [5.914, 10.472, 8.028], [8.251, -0.011, 9.208], [1.022, 4.642, 8.519], [4.654, 8.32, 7.565], [8.5, 9.207, 14.607], [6.562, 8.786, 10.236], [7.579, 8.41, 7.857], [7.849, 2.363, 8.295], [7.532, 4.099, 14.09], [9.134, 9.117, 5.784], [8.547, 5.366, 14.27], [1.551, 3.405, 7.607], [7.158, 4.286, 9.917], [1.189, 8.236, 9.009], [3.512, 4.521, 16.475], [10.032, 6.873, 11.366], [6.459, 8.152, 13.042], [7.139, 3.821, 8.375], [4.261, 3.999, 10.44], [9.204, 5.132, 5.413], [1.96, 5.259, 11.281], [6.347, 9.361, 5.751], [3.873, 10.435, 6.153], [2.111, 5.166, 9.662], [6.574, 9.166, 11.814], [7.524, 7.031, 5.67], [6.009, 5.628, 11.758], [2.144, 1.927, 10.136], [2.306, 0.413, 6.295], [3.998, 0.237, 9.784], [7.704, 5.474, 6.007], [7.001, 9.549, 8.851], [0.225, 5.644, 5.8], [2.143, 3.384, 6.065], [7.676, 8.526, 6.231], [5.615, 3.677, 7.846], [6.231, 4.824, 5.601], [2.024, 1.841, 5.562], [4.873, 6.556, 9.668], [8.975, 1.944, 10.791], [0.423, 7.21, 5.344], [0.58, 5.734, 7.394], [1.295, 9.807, 5.629], [1.266, 4.502, 5.236], [0.193, 8.676, 6.069], [4.639, 5.541, 10.899], [7.449, 4.971, 11.314], [7.94, 1.502, 9.702], [8.591, 6.13, 11.278], [4.931, 3.988, 15.731], [6.385, 1.42, 10.349], [5.016, 0.818, 10.924], [9.561, 6.587, 20.788], [6.568, 7.463, 15.767], [7.812, 9.339, 22.562], [6.064, 8.05, 22.182], [4.263, 0.062, 18.939], [2.566, 4.067, 20.598], [6.363, 0.85, 14.559], [4.315, 1.657, 22.62], [5.925, 4.919, 16.882], [8.204, 2.845, 14.855], [4.408, 5.281, 19.015], [9.568, 2.808, 22.186], [0.813, 0.223, 21.087], [6.069, 4.058, 20.601], [0.817, 1.657, 22.615], [2.541, 0.972, 13.974], [0.801, 0.115, 18.928], [9.406, 0.6, 16.686], [9.562, 8.051, 22.18], [9.47, 9.743, 18.312], [4.309, 9.341, 22.556], [7.813, 6.899, 22.608], [4.109, 3.067, 14.563], [9.949, 8.119, 12.422], [3.909, 2.747, 18.623], [3.323, 6.046, 11.742], [7.813, 5.468, 21.082], [4.347, 1.166, 15.131], [7.814, 0.213, 19.021], [5.555, 2.544, 16.505], [6.635, 6.758, 17.639], [9.648, 4.635, 16.838], [2.578, 1.195, 18.466], [4.31, 6.901, 22.608], [4.313, 4.096, 22.554], [2.761, 4.4, 18.326], [6.262, 9.227, 14.89], [0.809, 9.342, 22.552], [4.312, 5.47, 21.082], [6.057, 3.734, 18.493], [7.799, 8.307, 18.239], [7.817, 1.655, 22.623], [4.314, 0.223, 21.094], [0.815, 4.098, 22.549], [10.29, 4.753, 15.079], [6.067, 9.309, 20.603], [2.564, 6.589, 20.784], [6.068, 2.805, 22.188], [2.566, 1.337, 20.8], [10.195, 0.44, 13.515], [6.063, 6.583, 20.792], [1.222, 9.314, 15.184], [2.561, 9.313, 20.598], [9.566, 4.062, 20.598], [2.566, 2.809, 22.184], [6.066, 1.334, 20.806], [0.999, 0.962, 15.146], [0.721, 2.977, 14.835], [9.564, 1.337, 20.802], [7.815, 0.22, 21.095], [1.168, 2.766, 18.231], [10.28, 8.224, 17.252], [7.831, 2.77, 17.975], [2.562, 8.053, 22.177], [2.394, 7.738, 17.166], [6.088, 9.598, 18.547], [0.812, 5.472, 21.076], [7.818, 4.095, 22.556], [9.557, 9.312, 20.601], [7.587, 1.534, 16.321], [9.947, 3.769, 18.526], [0.814, 6.902, 22.604], [2.756, 9.486, 13.974], [0.836, 5.195, 18.942], [8.406, 1.881, 12.504], [0.848, 6.398, 15.264], [2.662, 0.996, 16.507], [3.271, 8.142, 18.827], [7.507, 5.282, 18.915], [0.038, 2.642, 10.262], [9.256, 9.56, 13.201], [2.419, 3.025, 13.811], [7.959, 10.054, 12.118], [6.443, -0.164, 16.725], [1.086, 7.891, 16.208], [4.359, 9.608, 14.846], [5.154, 7.886, 18.233], [6.738, 6.54, 14.125]]}, "run_times": ["melt and quench of 2 cells with the learned potential PET-MAD, 64 runs (160 atoms): 2,052 to 5,844 s each on 4 vCPUs (AMD EPYC, Intel Xeon).", "r²SCAN relaxation, 127 runs (160 atoms): 99 to 671 s each on 16 vCPUs (AMD EPYC, Intel Xeon).", "HSE06 single point, 4 runs (160 atoms): 463 to 882 s each on 16 vCPUs (AMD EPYC, Intel Xeon)."]}